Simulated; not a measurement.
{"formula": "C24H36N2NiO8", "space_group": "P1", "property": "effective masses", "method": {"name": "r²SCAN+rVV10 without spin–orbit coupling or phonons, as the bare bands' conductivity masses, averaged over each edge's carriers at 300 K", "program": "The DFT code and BoltzTraP2 26.3.1"}, "notes": ["A carrier's mass is the harmonic mean over directions.", "The distance to the next band is the least at one k-point, among the states within 0.1 eV of the edge.", "A density-of-states mass is that of one band with both spins which would hold as many carriers.", "The moments are held in their order, which a real crystal may have lost at 300 K. Another order, even of nearly the same energy, can halve or double a heavy mass.", "Values are capped at 50 mₑ. A heavier mass is only rough, and the interpolation's noise can make it far too light.", "Coordinates of k are in the reciprocal axes of the conventional cell.", "The remaining notes are on the crystal's structure and ground state.", "Without a U, the gap in r²SCAN+rVV10 of a compound with moments on an open d shell can be several times too narrow.", "r²SCAN+rVV10 can choose the wrong magnetic order, or give one to a crystal that really has none."], "caution": "Some of these results are doubtful; see the notes after them.", "structure": {"cell": {"a": 7.108, "b": 8.546, "c": 10.73, "alpha": 70.83, "beta": 83, "gamma": 84.66}, "sites": [["N", "1a", -0.0085, -0.0081, 0.0009], ["N", "1a", 0.2374, 0.4364, 0.7627], ["H", "1a", -0.0101, 0.8543, 0.2052], ["H", "1a", 0.0471, 0.6187, 0.8077], ["H", "1a", 0.1719, 0.6262, 0.5859], ["H", "1a", 0.1691, 0.8482, 0.9041], ["H", "1a", 0.2098, 0.5222, 0.9266], ["H", "1a", 0.2404, 0.4682, 0.4323], ["H", "1a", 0.2884, 0.6725, 0.7728], ["H", "1a", 0.266, 0.7271, 0.1101], ["H", "1a", 0.2856, 0.9495, 0.6654], ["H", "1a", 0.2891, 0.2834, 0.5604], ["H", "1a", 0.342, 0.1931, 0.0698], ["H", "1a", 0.341, 0.8294, 0.2114], ["H", "1a", 0.3713, 0.9197, 0.0358], ["H", "1a", 0.4415, 0.4506, 0.5158], ["H", "1a", 0.4428, 0.1379, 0.2483], ["H", "1a", 0.4846, 0.394, 0.8572], ["H", "1a", 0.5225, 0.0648, 0.4784], ["H", "1a", 0.5288, 0.4683, 0.6837], ["H", "1a", 0.548, 0.5174, 0.024], ["H", "1a", 0.5849, 0.8138, 0.3472], ["H", "1a", 0.6337, 0.7501, 0.8187], ["H", "1a", 0.6331, 0.6513, 0.1886], ["H", "1a", 0.6369, 0.9356, 0.7334], ["H", "1a", 0.7468, 0.5158, 0.9626], ["H", "1a", 0.7103, 0.9982, 0.9571], ["H", "1a", 0.731, 0.955, 0.1269], ["H", "1a", 0.7372, 0.7135, 0.5558], ["H", "1a", 0.8224, 0.3861, 0.246], ["H", "1a", 0.8437, 0.2257, 0.7156], ["H", "1a", 0.8843, 0.4964, 0.7135], ["H", "1a", 0.8817, 0.9718, 0.3928], ["H", "1a", 0.9428, 0.9082, 0.8455], ["H", "1a", 0.9727, 0.2835, 0.4572], ["H", "1a", 0.9601, 0.9008, 0.6216], ["H", "1a", 0.9533, 0.1552, 0.1693], ["H", "1a", 0.9633, 0.7467, 0.9985], ["Ni", "1a", 0.104, 0.2191, 0.8799], ["C", "1a", 0.019, 0.8648, 0.934], ["C", "1a", 0.0235, 0.9906, 0.4112], ["C", "1a", 0.0683, 0.9504, 0.5409], ["C", "1a", 0.0838, 0.9383, 0.1283], ["C", "1a", 0.0956, 0.095, 0.1673], ["C", "1a", 0.157, 0.0573, 0.3042], ["C", "1a", 0.172, 0.4905, 0.6252], ["C", "1a", 0.1937, 0.5712, 0.8207], ["C", "1a", 0.2488, 0.9765, 0.5652], ["C", "1a", 0.2774, 0.8489, 0.1195], ["C", "1a", 0.2945, 0.4177, 0.5293], ["C", "1a", 0.3372, 0.0839, 0.3293], ["C", "1a", 0.3825, 0.0428, 0.4593], ["C", "1a", 0.4411, 0.3863, 0.7653], ["C", "1a", 0.4783, 0.2057, 0.7715], ["C", "1a", 0.6734, 0.6993, 0.3688], ["C", "1a", 0.6974, 0.6081, 0.2813], ["C", "1a", 0.7344, 0.2115, 0.0092], ["C", "1a", 0.7592, 0.6431, 0.4866], ["C", "1a", 0.7866, 0.0296, 0.0274], ["C", "1a", 0.8052, 0.4583, 0.3136], ["C", "1a", 0.87, 0.4944, 0.5179], ["C", "1a", 0.8904, 0.401, 0.4315], ["C", "1a", 0.9662, 0.4397, 0.6441], ["O", "1a", 0.2042, 0.2121, 0.0629], ["O", "1a", 0.3427, 0.1111, 0.8195], ["O", "1a", 0.5711, 0.2492, 0.052], ["O", "1a", 0.6466, 0.5937, 0.9816], ["O", "1a", 0.6404, 0.1552, 0.7354], ["O", "1a", 0.6544, 0.8236, 0.7277], ["O", "1a", 0.8574, 0.3169, 0.9493], ["O", "1a", 0.976, 0.2626, 0.7047]], "relaxed_in": "r²SCAN+rVV10", "starting_structure": "a measured one from the Crystallography Open Database"}, "values": {"electron_mass_mₑ": "over 50", "electron_masses_by_direction_mₑ": {"along a": 27, "at 9° from c": "over 50", "at 6° from the normal to the ac plane": "over 50"}, "electron_density_of_states_mass_mₑ": 9.0, "effective_density_of_conduction_states_at_300_K_per_cm3": 6.8e+20, "conduction_bottom_at": "zone-boundary point k = (0.5, 0.5, 0)", "distance_to_the_next_conduction_band_of_its_spin_eV": 0.37, "distance_to_the_conduction_bottom_of_the_other_spin_eV": 0.75, "hole_mass_mₑ": 39, "hole_masses_by_direction_mₑ": {"at 6° from the normal to the ac plane": 18, "at 5° from c": "over 50", "normal to the bc plane": "over 50"}, "hole_density_of_states_mass_mₑ": 7.9, "effective_density_of_valence_states_at_300_K_per_cm3": 5.6e+20, "valence_top_at": "zone-boundary point k = (0.5, 0, 0)", "distance_to_the_next_valence_band_of_its_spin_eV": 0.6, "distance_to_the_valence_top_of_the_other_spin_eV": 0.56}, "ground_state": {"method": "r²SCAN+rVV10", "program": "dft", "energy_above_hull_meV_per_atom": 135, "magnetic_order": "ferromagnetic", "kind_of_order_is_decided_in_this_method": false}, "notes_on_the_results": {"notes": ["Electrons, whose edge lies at the zone-boundary point k = (0.5, 0.5, 0): 27.3 mₑ along a, 170 at 9° from c and 790 at 6° from the normal to the ac plane, with a harmonic mean of 68. Their density-of-states mass, that of one band with both spins which would hold as many carriers as all their valleys do, is 9.02 mₑ. At the edge's own wavevector, the next band of its spin lies 0.41 eV higher. Among the states within 0.1 eV of the edge, that vertical distance falls to about 0.37 eV. The other spin's edge lies about 0.75 eV higher.", "Holes, whose edge lies at the zone-boundary point k = (0.5, 0, 0): 18.2 mₑ at 6° from the normal to the ac plane, 50 at 5° from c and 350 normal to the bc plane, with a harmonic mean of 38.6. Their density-of-states mass, that of one band with both spins which would hold as many carriers as all their valleys do, is 7.92 mₑ. At the edge's own wavevector, the next band of its spin lies 0.76 eV lower. Among the states within 0.1 eV of the edge, that vertical distance falls to about 0.60 eV. The other spin's edge lies about 0.56 eV lower.", "HSE06 puts the conduction bottom at Γ, so the electrons' masses may differ from these.", "HSE06 puts the valence top at Γ, so the holes' masses may differ from these.", "The gap of these bands, 2.86 eV, is well under HSE06's, 4.97, but HSE06 can overstate the gaps of such compounds, so either may be the nearer.", "The remaining notes are on the crystal's structure and ground state.", "Its volume ends 7% smaller than in the measured structure from which it began. The calculation leaves out thermal and zero-point expansion.", "The magnetic order is undecided, since the lowest states are too close to rank with confidence. The spins lie 7.1 Å or more apart and hardly couple, so they would be paramagnetic at all but the lowest temperatures."], "on_the_method": {"known_error": "We have no test on magnets or on crystals of molecules or on bands as narrow as its electrons' and holes', whose masses depend strongly on the functional, and whose real carriers often hop as small polarons."}}, "run_times": {"this_property": ["r²SCAN+rVV10 single point with band energies, 4 runs (71 atoms, 72 k-points, spin-polarised): from 67 s (bands at 50 k-points) to 6.9 min (bands at 320 k-points) on 16 vCPUs, summing to 15 min.", "BoltzTraP2, band interpolation and Boltzmann transport (71 atoms, 3 bands, 65 irreducible k-points): 2 s on 4 vCPUs (Intel Xeon).", "Together these used 3.9 vCPU-hours."]}}